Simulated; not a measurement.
{"formula": "CuIn2F8", "space_group": "C2/m", "property": "refractive index and optical absorption", "method": {"name": "r²SCAN by independent particles, moved to HSE06's gap, without excitons, local fields, phonons or spin–orbit coupling", "program": "dft", "known_error": "We have no test on magnets, and in our tests on 54 other crystals with direct gaps over 1.2 eV, it missed the refractive index measured below the gap by 3% on average."}, "notes": ["Spin–orbit coupling, which is left out, may change the gap and this spectrum.", "The onsets share the error of HSE06's gap. In our tests on 44 magnetic insulators of 3d metals, HSE06 missed the measured gap, mostly an edge of absorption, by 0.7 eV on average, and was usually too wide.", "The remaining notes are on the crystal's structure and ground state.", "r²SCAN can choose the wrong magnetic order, or give one to a crystal that really has none."], "caution": "Some of these results are doubtful; see the notes after them.", "values": {"refractive_index_at_long_wavelengths": 1.5, "electronic_permittivity": 2.24, "refractive_index_at_589_nm": 1.51, "refractive_index_at_589_nm_by_polarisation": {"along b": 1.5, "nearly perpendicular to the ab plane": 1.5, "at 7° from a": 1.53}, "birefringence_at_long_wavelengths": 0.029, "birefringence_at_589_nm": 0.03, "abbe_number": 76, "onset_of_direct_absorption_at_1_per_μm_eV": 4.75, "onset_above_band_gap_eV": 0.27, "onset_of_direct_absorption_at_10_per_μm_eV": 4.84, "direct_absorption_at_589_nm_per_μm": 0, "efficiency_of_an_ideal_solar_cell_0.5_μm_thick_by_direct_absorption_percent": 0.0}, "structure": {"cell": {"a": 8.783, "b": 6.642, "c": 4.905, "beta": 104.18}, "sites": [["Cu", "2a", 0, 0, 0], ["In", "4i", 0.3195, 0, 0.5715], ["F", "4i", 0.1418, 0, 0.7786], ["F", "4i", 0.4348, 0, 0.2397], ["F", "8j", 0.1504, 0.196, 0.2823]], "relaxed_in": "r²SCAN", "starting_structure": "a calculated one from the Alexandria database"}, "ground_state": {"method": "r²SCAN", "program": "dft", "energy_above_hull_meV_per_atom": 31, "magnetic_order": "antiferromagnetic"}, "notes_on_the_results": {"notes": ["Every transition is moved up by 3.32 eV, which makes the least direct gap 4.73 eV, as in HSE06. The band gap in HSE06 is 4.48 eV, and without phonons nothing is absorbed between the two.", "The transition across r²SCAN's least direct gap is forbidden or nearly so: its Kane energy 2|p|²/m is under 0.01 eV. No transition at that point up to 3.0 eV higher has a mean Kane energy of 1 eV.", "Some polarisation reaches 1 per μm at 4.74 eV, but from 4.96 to 5.44 eV none does, and only at 6.20 eV do they all. The first polarisation lies at 44° from c and the last along b, 90° apart. In between, the strongest absorption falls back to 0.00 per μm, at 5.09 eV.", "Up to 12 eV, the mean ε₂, smoothed by 0.1 eV, has peaks of 0.29 at 4.9 eV, 0.12 at 5.6 eV, 0.28 at 6.3 eV and 1.2 at 10.5 eV.", "The shift exceeds the gap that it corrects, so the strength of the absorption near the edge is uncertain. Where that absorption is strong, the index is uncertain too, even at long wavelengths. In a magnet one shift for all transitions is crude, and those within an ion's own shell, which colour many such crystals, are missing.", "A weaker band lies below the main absorption, and the onset at 1 per μm may be either's.", "The remaining notes are on the crystal's structure and ground state.", "Without a U, the gap in r²SCAN of a compound with moments on an open d shell can be several times too narrow."]}, "run_times": {"this_property": ["HSE06 single point with band energies (22 atoms, 36 k-points, bands at 3 k-points, spin-polarised): 45 s on 16 vCPUs (AMD EPYC).", "r²SCAN single point with independent-particle optics (22 atoms, 160 k-points, 80-point k-mesh for the optics, 163 bands, k·p interpolation between the k-points, spin-polarised): 51 s on 16 vCPUs (AMD EPYC).", "r²SCAN single point with independent-particle optics (22 atoms, 160 k-points, 1 k-point for the optics, 28 empty bands, spin-polarised): 35 s on 16 vCPUs (AMD EPYC).", "Together these used 35 vCPU-minutes."]}}